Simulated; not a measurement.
{"formula": "MgHf(SO4)3", "space_group": "R3c", "property": "elastic stiffness", "method": {"name": "r²SCAN, from the stresses under small strains with the atoms relaxed, at 0 K", "program": "dft", "known_error": "In our tests of r²SCAN on semiconductors and insulators without moments, the bulk modulus was typically 6% from the measured one (167 crystals), and the shear modulus 4%, mostly too high (57)."}, "notes": ["The values leave out spin–orbit coupling.", "The remaining notes are on the crystal's structure and ground state.", "The gap in r²SCAN is typically 20 to 30% too narrow, by our tests."], "caution": "Some of these results are doubtful; see the notes after them.", "values": {"bulk_modulus_GPa": null, "shear_modulus_GPa": null, "young_modulus_GPa": null, "poisson_ratio": null, "elastically_stable": null, "elastic_constants_GPa": null, "density_g_per_cm3": 3.31}, "structure": {"cell": {"a": 8.717, "c": 22.46}, "sites": [["Mg", "6a", 0, 0, -0.0011], ["Hf", "6a", 0, 0, 0.2108], ["S", "18b", 0.0083, 0.2911, 0.1027], ["O", "18b", 0.0287, 0.206, 0.7625], ["O", "18b", 0.031, 0.2067, 0.0508], ["O", "18b", 0.1567, 0.4627, 0.8233], ["O", "18b", 0.1581, 0.4649, 0.1128]], "relaxed_in": "r²SCAN", "starting_structure": "a calculated one from the Materials Project"}, "ground_state": {"method": "r²SCAN", "program": "dft", "energy_above_hull_meV_per_atom": 0, "magnetic_order": "none"}, "notes_on_the_results": {"notes": ["A strain of about 1% moves atoms by up to 0.16 Å, too far for the stresses to be taken as linear in it, so there are no reliable elastic constants. The crystal is very soft along that motion, or unstable. Atoms of the site O2, counting that element's sites in the structure's order, move furthest, one of them roughly along [02−1], under the strain ε₃ = −1%, ε₄ = +1.5% (x along a and y in the plane of a and b).", "A linear fit to the stresses all the same gives, in GPa, C₁₁ = 134, C₁₂ = 52.2, C₁₃ = 47.2, C₃₃ = 46.5, C₄₄ = 34.0, C₁₄ = −8.0 (atoms relaxed under strains of about 1%, x along a and y in the plane of a and b). Hill's mean of those gives a bulk modulus of 56.9 GPa and a shear modulus of 28.4 GPa. These numbers may be far off, and don't count as results."]}, "run_times": {"this_property": ["r²SCAN relaxation in a fixed cell for the elastic constants, 4 runs (34 atoms, 50 k-points): from 64 s (6 steps) to 1.9 min (15 steps) on 16 vCPUs (AMD EPYC), summing to 5.4 min."]}}